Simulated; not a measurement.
{"formula": "NiRh4Ga5", "space_group": "P4/mmm", "property": "Bader charges", "method": {"name": "r²SCAN, with Bader's analysis of the density", "program": "our DFT code", "known_error": "In our tests on over 100 crystals, our DFT code's and VASP's mean charges of an element differed by 0.01 e in the median, and by about 0.3 e at most, in perchlorates, where our DFT code's match a calculation with all the electrons."}, "notes": ["Sites are numbered by element in the order of the structure's list, and are given only where an element's atoms differ by 0.05 e or more.", "A Bader charge is not an oxidation state: in a salt it's usually smaller, and in an alloy it also counts how the atoms share the space.", "Our own script averages the atoms' charges, and gives any maximum of the density on a bond between two like atoms of a non-metal or metalloid to those atoms.", "Electrons between the atoms, as in an electride, count as an atom's unless the density has a maximum there."], "structure": {"cell": {"a": 2.999, "c": 14.712}, "sites": [["Ni", "1a", 0, 0, 0], ["Rh", "2g", 0, 0, 0.1935], ["Rh", "2g", 0, 0, 0.3978], ["Ga", "1d", 0.5, 0.5, 0.5], ["Ga", "2h", 0.5, 0.5, 0.091], ["Ga", "2h", 0.5, 0.5, 0.295]], "relaxed_in": "r²SCAN", "starting_structure": "a calculated one from the Alexandria database"}, "values": {"mean_charges_e": {"Ni": -0.31, "Rh": -0.67, "Ga": 0.6}, "charges_of_unlike_sites_e": {"Ga1": 0.67, "Ga2": 0.5, "Ga3": 0.67}, "mean_basin_volumes_Å3": {"Ni": 12.1, "Rh": 16.3, "Ga": 11.0}}, "ground_state": {"method": "r²SCAN", "program": "our DFT code", "energy_above_hull_meV_per_atom": 18, "magnetic_order": "none"}, "run_times": {"this_property": ["Our DFT code, r²SCAN single point with Bader charges (10 atoms, 676 k-points): 32 s on 4 vCPUs (AMD EPYC)."]}}